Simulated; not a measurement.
{"formula": "ScZr2Te4", "space_group": "C2/m", "property": "plasma frequency and Fermi velocity", "method": {"name": "r²SCAN+rVV10", "program": "The DFT code and BoltzTraP2 26.3.1", "known_error": "In our tests on 28 metals, its plasma frequencies missed the measured ones by 13% in the median and were mostly too high, most of all in the magnets Fe and FeSn, at 1.7 and 2.6 times the measured."}, "notes": ["BoltzTraP2 interpolated the bands from 296 irreducible k-points. The sums over the Fermi surface are at 300 K, without spin–orbit coupling. The plasma frequency is Drude's, unscreened. All electrons are taken to have one mean free path λ, which isn't calculated. Correlations that make electrons heavier are left out."], "structure": {"cell": {"a": 15.287, "b": 3.963, "c": 7.134, "beta": 117.06}, "sites": [["Sc", "2a", 0, 0, 0], ["Zr", "4i", 0.2509, 0, 0.2951], ["Te", "4i", 0.1074, 0, 0.4509], ["Te", "4i", 0.3669, 0, 0.0363]], "relaxed_in": "r²SCAN+rVV10", "starting_structure": "a calculated one from the Alexandria database"}, "values": {"plasma_frequency_eV": 2.34, "rms_fermi_velocity_1e5_m_per_s": 3.51, "resistivity_times_mean_free_path_1e-16_ohm_m2": 33.7, "lowest_plasma_frequency_eV": 1.47, "highest_plasma_frequency_eV": 2.83, "resistivity_times_mean_free_path_along_best_axis_1e-16_ohm_m2": 22.6, "resistivity_times_mean_free_path_along_worst_axis_1e-16_ohm_m2": 77.5}, "ground_state": {"method": "r²SCAN+rVV10", "program": "dft", "energy_above_hull_meV_per_atom": 6, "magnetic_order": "none"}, "notes_on_the_results": {"notes": ["The plasma frequency is 2.83 eV along b, 2.49 at 15° from the normal to the ab plane and 1.47 at 15° from a, with a root mean square of 2.34. On their own k-mesh, these sums have 0.47 states per eV and atom at the Fermi level.", "The resistivity times λ is 22.6 × 10⁻¹⁶ Ω m² along b, 31.3 at 6° from the normal to the ab plane and 77.5 at 6° from a, with a harmonic mean of 33.7."]}, "run_times": {"this_property": ["r²SCAN+rVV10 single point with band energies, 3 runs (7 atoms, 240 k-points): from 10 s (bands at 112 k-points) to 22 s (bands at 320 k-points) on 16 vCPUs (AMD EPYC), summing to 45 s.", "BoltzTraP2, band interpolation and Boltzmann transport, 2 runs (7 atoms, 4 bands): 2 s (112 irreducible k-points) and 2 s (296 irreducible k-points) on 4 vCPUs (Intel Xeon).", "Together these used 12 vCPU-minutes."]}}